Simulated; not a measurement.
{"formula": "Cs2Cu2TiSe4", "space_group": "P4_2/mcm", "property": "effective masses", "method": {"name": "r²SCAN+rVV10 without spin–orbit coupling or phonons, as the bare bands' conductivity masses, averaged over each edge's carriers at 300 K", "program": "The DFT code and BoltzTraP2 26.3.1", "known_error": "In our tests against HSE06 with spin–orbit coupling, r²SCAN's mean masses were 8% off for the electrons of 12 semiconductors and 13% off for the holes of nine, which were mostly too light."}, "notes": ["A carrier's mass is the harmonic mean over directions.", "The distance to the next band is the least at one k-point, among the states within 0.1 eV of the edge.", "The remaining notes are on the crystal's structure and ground state.", "r²SCAN+rVV10 puts Cu's and Ag's filled d levels too high, so such a compound's gap is typically 0.6 to 1.1 eV too narrow, and can close."], "values": {"electron_mass_mₑ": 1.0, "electron_masses_by_direction_mₑ": {"in the ab plane": 0.83, "along c": 1.9}, "electron_density_of_states_mass_mₑ": 0.97, "effective_density_of_conduction_states_at_300_K_per_cm3": 2.4e+19, "conduction_bottom_at": "Γ", "distance_to_the_next_conduction_band_eV": 0.0, "hole_mass_mₑ": 1.5, "hole_masses_by_direction_mₑ": {"in the ab plane": 1.3, "along c": 2.8}, "hole_density_of_states_mass_mₑ": 1.9, "effective_density_of_valence_states_at_300_K_per_cm3": 6.8e+19, "valence_top_at": "M", "distance_to_the_next_valence_band_eV": 0.0}, "structure": {"cell": {"a": 5.815, "c": 14.292}, "sites": [["Cs", "4i", 0.2592, 0.2592, 0], ["Cu", "4e", 0, 0.5, 0.25], ["Ti", "2b", 0, 0, 0.25], ["Se", "8o", 0.242, 0.242, 0.3439]], "relaxed_in": "r²SCAN+rVV10", "starting_structure": "a measured one from the Crystallography Open Database"}, "ground_state": {"method": "r²SCAN+rVV10", "program": "dft", "energy_above_hull_meV_per_atom": 0, "magnetic_order": "none"}, "run_times": {"this_property": ["r²SCAN+rVV10 single point with band energies, 5 runs (18 atoms, 18 k-points): from 10 s (bands at 18 k-points) to 63 s (bands at 188 k-points) on 16 vCPUs (AMD EPYC), summing to 3.6 min.", "BoltzTraP2, band interpolation and Boltzmann transport (18 atoms, 10 bands, 281 irreducible k-points): 4 s on 4 vCPUs (AMD EPYC).", "Together these used 59 vCPU-minutes."]}}